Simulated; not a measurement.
{"material": "amorphous Si₄₄H₃₈B₁₈ at 1.761 g/cm³", "nominal_atomic_percent": {"B": 18.0, "H": 38.0, "Si": 44.0}, "how_its_cells_were_made": "Learned potentials (NEPs) cooled 6 melts of about 138 atoms (starting temperature 2200 to 2400 K) at 5.1 to 84 K/ps, at the stated density. Of several coolings of each, the amorphous one of lowest energy was annealed by the learned potential PET-MAD. The amorphous ones were 6 from NEP89. VASP, in r²SCAN+rVV10 without spin, then relaxed each glass's atoms at 0 K. Springs hindered gas molecules from forming while it was hot. The density is an input. So fast a quench leaves far more dangling bonds than a real film has, and the composition may really crystallise or unmix.", "caution": "Some of these results are doubtful; see the notes after them.", "cell": "Number 4 of 5. One cell's values scatter about the glass's.", "atoms_in_the_cell": {"B": 25, "H": 53, "Si": 61}, "structure": {"method": "A learned potential's quench, last relaxed in r²SCAN+rVV10 by our DFT code.", "cubic_cell_side_angstrom": 12.43, "positions_angstrom": {"B": [[10.3, 2.08, 4.52], [9.06, 5.86, 8.74], [2.71, 10.27, 0.27], [9.58, 2.96, 9.28], [8.46, 4.19, 8.53], [5.13, 2.65, 5.93], [1.75, 0.74, 2.24], [4.36, 1.48, 9.23], [3.9, 11.36, 0.66], [8.21, 9.74, 0.51], [1.77, 3.79, 4.72], [8.13, 10.26, 2.23], [9.57, 3.21, 7.54], [1.71, 12.4, 10.95], [5.48, 6.55, 8.33], [11.14, 2.83, 8.24], [9.59, 11.51, 8.87], [12.1, 4.35, 8.48], [9.44, 4.99, 7.33], [2.93, 4.71, 3.84], [4.41, 5.18, 8.89], [10.84, 5.61, 8.39], [1.81, 5.59, 5.01], [3.08, 11.68, 11.62], [11.0, 4.25, 7.19]], "H": [[3.97, 5.21, 4.2], [2.23, 7.92, 10.87], [0.98, 1.26, 3.01], [3.61, 9.66, 5.78], [12.05, 10.69, 8.99], [9.13, 1.97, 9.76], [0.82, 4.6, 8.32], [1.81, 3.35, 5.83], [9.01, 5.49, 6.35], [2.69, 4.8, 2.67], [3.9, 11.98, 1.72], [1.53, 6.95, 8.21], [12.06, 5.82, 11.55], [1.56, 6.48, 4.17], [2.1, 9.05, 7.16], [0.57, 3.69, 0.34], [4.43, 5.97, 7.8], [3.2, 11.12, 8.78], [4.0, 8.91, 9.34], [5.63, 11.53, 2.37], [10.16, 3.07, 3.75], [7.3, 4.08, 8.24], [7.06, 2.28, 8.54], [11.65, 1.78, 8.02], [4.87, 4.06, 8.5], [11.39, 4.32, 2.58], [5.31, 6.38, 5.52], [8.55, 6.91, 8.47], [11.38, 6.67, 8.32], [5.68, 3.76, 1.7], [2.03, 11.35, 6.55], [1.17, 1.13, 6.76], [3.91, 12.2, 4.02], [9.72, 3.01, 1.96], [5.79, 3.68, 5.91], [11.49, 4.39, 6.05], [2.46, 10.46, 3.23], [2.36, 6.03, 5.99], [2.35, 7.42, 0.74], [1.52, 8.32, 2.52], [11.2, 2.46, 5.2], [4.52, 5.66, 1.7], [2.75, 3.27, 7.6], [1.62, 0.29, 9.75], [4.5, 1.72, 1.36], [6.02, 2.23, 12.03], [2.22, 1.48, 1.44], [0.94, 3.29, 4.0], [4.2, 2.18, 10.21], [6.41, 6.24, 7.65], [3.26, 5.23, 9.2], [9.99, 5.9, 9.59], [3.6, 8.55, 3.18]], "Si": [[8.8, 8.23, 1.6], [8.6, 5.42, 3.82], [3.84, 2.84, 4.34], [5.19, 2.53, 2.4], [5.69, 5.92, 10.28], [3.48, 12.25, 9.72], [10.99, 7.31, 1.76], [6.34, 1.17, 9.17], [1.0, 8.27, 7.79], [9.74, 2.96, 0.48], [11.95, 10.43, 0.88], [5.31, 11.55, 11.77], [5.13, 8.53, 8.43], [6.71, 1.02, 11.5], [2.78, 0.77, 4.06], [10.64, 0.43, 3.4], [12.3, 0.64, 11.71], [11.53, 9.44, 4.43], [6.64, 9.54, 11.71], [9.2, 9.38, 3.84], [0.13, 8.83, 2.44], [1.07, 10.47, 11.54], [8.86, 0.81, 12.41], [9.3, 9.39, 8.94], [8.48, 3.01, 4.14], [12.24, 0.19, 1.64], [10.67, 8.53, 10.64], [11.21, 3.79, 10.08], [7.6, 11.71, 8.85], [5.24, 7.64, 11.84], [8.2, 7.49, 5.0], [8.96, 5.13, 12.31], [8.94, 1.78, 6.23], [12.29, 5.86, 5.16], [5.08, 8.41, 3.06], [10.85, 6.58, 11.98], [2.26, 11.24, 1.99], [8.7, 12.24, 2.2], [11.68, 7.92, 6.21], [0.16, 9.44, 9.63], [6.31, 10.42, 3.1], [11.64, 11.65, 5.2], [6.58, 1.22, 5.52], [7.84, 5.16, 10.26], [9.94, 12.06, 6.87], [9.41, 8.46, 6.8], [5.87, 7.7, 5.11], [5.52, 6.74, 1.51], [4.1, 2.65, 7.64], [11.94, 2.93, 12.07], [1.36, 0.02, 5.79], [2.97, 8.27, 12.12], [10.25, 12.13, 10.79], [6.39, 11.19, 5.42], [7.11, 1.4, 3.18], [7.0, 9.55, 9.39], [9.97, 10.19, 12.1], [8.59, 10.49, 5.81], [7.75, 6.12, 1.72], [10.9, 5.54, 3.29], [5.0, 9.52, 6.32]]}}, "density": {"method": "It's an input.", "g_per_cm3": 1.76}, "pressure": {"method": "The static pressure at that density, in r²SCAN+rVV10 by our DFT code.", "known_error": "It was within 1.5 GPa of VASP's in 19 films. It depends on the quench, and isn't a prediction of a deposited film's stress.", "gpa": -0.3}, "thermal_conductivity": {"method": "Calculated by the harmonic theory of Allen and Feldman, in r²SCAN+rVV10 without spin, by our plane-wave PAW DFT code. That relaxed the cell's atoms again at its volume, to 0.003 eV/Å, and found its force constants by perturbation theory, at 500 eV and the k-point (¼, ¼, ¼). They were interpolated to 4×4×4 wavevectors. The long-ranged forces of the Born charges are left out in this cell, where the filled and empty levels at that k-point, which may be a defect's, lie within 0.5 eV, and the levels there are smeared by 0.05 eV. A mode's diffusivity sums its couplings to the others by the heat flux, and we gave that sum's delta function a Gaussian's standard deviation of 1.2 meV, which is four spacings of the lower half of the modes. The modes have Bose–Einstein statistics, and the structure is frozen at every temperature. Anharmonicity, the long free paths of sound waves, any electrons' heat and a film's interfaces are left out.", "known_error": "It failed its check, and can read far too low. For 17 films of silicon nitride, silicon and carbon at room temperature, it gave a median 0.7 of the measured value, and 0.4 to 1.0 for eight in ten. It told them apart no better than one constant does. Hydrogenated silicon came out at a third of the measured value, and a bulk diamond-like carbon at under a tenth. Three carbon films read 0.8 to 1.5 at room temperature, and 0.4 to 0.9 at 100 K.", "at_300_k_w_per_m_k": 0.448, "along_x_y_and_z_at_300_k_w_per_m_k": [0.364, 0.462, 0.518], "by_temperature_w_per_m_k": {"100 K": 0.277, "150 K": 0.353, "200 K": 0.399, "250 K": 0.428, "300 K": 0.448, "400 K": 0.472, "500 K": 0.484, "600 K": 0.492}}, "notes_on_the_results": {"caution": ["Some or all of this glass's cells have partly unmixed, into domains about as wide as a cell. So the values can depend on the cell's size, and needn't be a uniform glass's."], "remarks": ["At this density 1 of the 6 melts ended with a large hole, or with no network that runs through the cell in all three directions, and is left out."]}, "run_times": ["r²SCAN+rVV10 relaxation, perturbation theory and Allen–Feldman sums in our DFT code (139 atoms): 1,704 s on 16 vCPUs (AMD EPYC)."]}